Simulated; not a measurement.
{"series": "Ions by the loss of NEtMe from MH(NEtMe)2, in the gas", "what_changes": "the central atom, M", "about": "These values are gathered from the members' own records, and the series may have further members that aren't given here. A pair of members is compared in the methods that have both. The methods disagree on it if two put it in opposite orders, each by more than any stated margin, and it's otherwise too close to tell if one is within that margin. Signs are counted likewise. A percentage is null where the mean size is within the margin. Agreement between methods doesn't show that they're right.", "quantities": [{"quantity": "the threshold at 0 K of dissociative attachment, with the electron on what is lost, in eV", "methods_and_checks": ["A threshold is the least energy that an electron has to bring for the parts at rest, with no barrier or resonance calculated, and a negative one means that the step gives out energy. Single points in PySCF, in a triple-zeta basis with diffuse functions (quadruple zeta for CCSD(T)), on ωB97X-D3(BJ) structures, with a shared spin–orbit shift and, unless the value is vertical, zero-point energy. A member may never have been made. Each ion has the lowest form that any start reached. Other isomers weren't searched for, and may lie lower. Thresholds of attachment aren't checked against measurements."], "members": [{"member": "e⁻ + ScH(NEtMe)2 → ScH(NEtMe) + NEtMe⁻", "note": "ScH(NEtMe) has 1 further Sc–C contact at a bonding distance (2.63 Å).", "ωB97M-V": 3.19, "PBE0-D3(BJ)": 3.17, "r²SCAN-D4": 3.09, "B2GP-PLYP-D3(BJ)": 3.35}, {"member": "e⁻ + YH(NEtMe)2 → YH(NEtMe) + NEtMe⁻", "ωB97M-V": 3.14, "PBE0-D3(BJ)": 3.04, "r²SCAN-D4": 2.93, "B2GP-PLYP-D3(BJ)": 3.16}, {"member": "e⁻ + LaH(NEtMe)2 → LaH(NEtMe) + NEtMe⁻", "note": "LaH(NEtMe)2 has 1 further La–H contact at a bonding distance (2.72 Å).", "ωB97M-V": 3.03, "PBE0-D3(BJ)": 2.91, "r²SCAN-D4": 2.78, "B2GP-PLYP-D3(BJ)": 3.01}, {"member": "e⁻ + PH(NEtMe)2 → PH(NEtMe) + NEtMe⁻", "ωB97M-V": 2.29, "PBE0-D3(BJ)": 2.2, "r²SCAN-D4": 1.99, "B2GP-PLYP-D3(BJ)": 2.23, "CCSD(T)": 2.26}, {"member": "e⁻ + AsH(NEtMe)2 → AsH(NEtMe) + NEtMe⁻", "ωB97M-V": 1.69, "PBE0-D3(BJ)": 1.66, "r²SCAN-D4": 1.47, "B2GP-PLYP-D3(BJ)": 1.71, "CCSD(T)": 1.74}, {"member": "e⁻ + SbH(NEtMe)2 → SbH(NEtMe) + NEtMe⁻", "ωB97M-V": 1.56, "PBE0-D3(BJ)": 1.52, "r²SCAN-D4": 1.35, "B2GP-PLYP-D3(BJ)": 1.59, "CCSD(T)": 1.61}], "agreement": {"margin": 0.05, "all methods": {"on_each_member's_sign": {"agree": 6, "disagree": 0}, "on_each_pair's_order": {"agree": 14, "disagree": 0, "too_close_to_tell": 1}}, "PBE0-D3(BJ) against ωB97M-V": {"on_each_member's_sign": {"agree": 6, "disagree": 0}, "on_each_pair's_order": {"agree": 14, "disagree": 0, "too_close_to_tell": 1}, "mean_difference": -0.0667, "mean_absolute_difference_as_percent_of_the_mean_size": 2.7, "mean_absolute_difference_in_changes_between_members_as_percent_of_their_mean_size": 5.7}, "r²SCAN-D4 against ωB97M-V": {"on_each_member's_sign": {"agree": 6, "disagree": 0}, "on_each_pair's_order": {"agree": 14, "disagree": 0, "too_close_to_tell": 1}, "mean_difference": -0.215, "mean_absolute_difference_as_percent_of_the_mean_size": 8.7, "mean_absolute_difference_in_changes_between_members_as_percent_of_their_mean_size": 8.5}, "B2GP-PLYP-D3(BJ) against ωB97M-V": {"on_each_member's_sign": {"agree": 6, "disagree": 0}, "on_each_pair's_order": {"agree": 14, "disagree": 0, "too_close_to_tell": 1}, "mean_difference": 0.025, "mean_absolute_difference_as_percent_of_the_mean_size": 2.1, "mean_absolute_difference_in_changes_between_members_as_percent_of_their_mean_size": 9.4}, "CCSD(T) against ωB97M-V": {"on_each_member's_sign": {"agree": 3, "disagree": 0}, "on_each_pair's_order": {"agree": 3, "disagree": 0}, "mean_difference": 0.0233, "mean_absolute_difference_as_percent_of_the_mean_size": 2.3, "mean_absolute_difference_in_changes_between_members_as_percent_of_their_mean_size": 11.0}}}, {"quantity": "the threshold at 0 K of dissociative ionisation, in eV", "methods_and_checks": ["A threshold is the least energy that an electron has to bring for the parts at rest, with no barrier or resonance calculated, and a negative one means that the step gives out energy. Single points in PySCF, in a triple-zeta basis with diffuse functions (quadruple zeta for CCSD(T)), on ωB97X-D3(BJ) structures, with a shared spin–orbit shift and, unless the value is vertical, zero-point energy. A member may never have been made. Each ion has the lowest form that any start reached. Other isomers weren't searched for, and may lie lower. The check that follows covers only the members that are marked as within it. On 16 measured thresholds of dissociative ionisation (of halomethanes, three hydrides and three carbonyls), ωB97M-V is off by a mean of 0.25 eV (2.1%), which passes the limit of 3% that was set beforehand, as do its trends."], "members": [{"member": "e⁻ + ScH(NEtMe)2 → ScH(NEtMe)⁺ + NEtMe + 2 e⁻", "ωB97M-V": 9.32, "PBE0-D3(BJ)": 9.22, "r²SCAN-D4": 9.12, "B2GP-PLYP-D3(BJ)": 9.43}, {"member": "e⁻ + YH(NEtMe)2 → YH(NEtMe)⁺ (rearranged) + NEtMe + 2 e⁻", "note": "YH(NEtMe)⁺ has 2 new Y–C contacts at a bonding distance (2.60, 2.78 Å) and 2 new Y–H contacts at a bonding distance (2.45, 2.48 Å). So this value isn't comparable with an intact ion's.", "ωB97M-V": 9.04, "PBE0-D3(BJ)": 8.91, "r²SCAN-D4": 8.8, "B2GP-PLYP-D3(BJ)": 9.1}, {"member": "e⁻ + LaH(NEtMe)2 → LaH(NEtMe)⁺ (rearranged) + NEtMe + 2 e⁻", "note": "LaH(NEtMe)2 has 1 further La–H contact at a bonding distance (2.72 Å). LaH(NEtMe)⁺ has 1 new La–C contact at a bonding distance (2.82 Å) and 1 new La–H contact at a bonding distance (2.59 Å). So this value isn't comparable with an intact ion's.", "ωB97M-V": 8.48, "PBE0-D3(BJ)": 8.37, "r²SCAN-D4": 8.27, "B2GP-PLYP-D3(BJ)": 8.54}, {"member": "e⁻ + PH(NEtMe)2 → PH(NEtMe)⁺ + NEtMe + 2 e⁻", "ωB97M-V": 9.38, "PBE0-D3(BJ)": 9.36, "r²SCAN-D4": 9.17, "B2GP-PLYP-D3(BJ)": 9.33, "CCSD(T)": 9.41}, {"member": "e⁻ + AsH(NEtMe)2 → AsH(NEtMe)⁺ + NEtMe + 2 e⁻", "ωB97M-V": 8.92, "PBE0-D3(BJ)": 8.85, "r²SCAN-D4": 8.67, "B2GP-PLYP-D3(BJ)": 8.85, "CCSD(T)": 8.94}, {"member": "e⁻ + SbH(NEtMe)2 → SbH(NEtMe)⁺ + NEtMe + 2 e⁻", "ωB97M-V": 8.8, "PBE0-D3(BJ)": 8.66, "r²SCAN-D4": 8.5, "B2GP-PLYP-D3(BJ)": 8.68, "CCSD(T)": 8.78}], "agreement": {"margin": 0.05, "all methods": {"on_each_member's_sign": {"agree": 6, "disagree": 0}, "on_each_pair's_order": {"agree": 14, "disagree": 1}}, "PBE0-D3(BJ) against ωB97M-V": {"on_each_member's_sign": {"agree": 6, "disagree": 0}, "on_each_pair's_order": {"agree": 15, "disagree": 0}, "mean_difference": -0.095, "mean_absolute_difference_as_percent_of_the_mean_size": 1.1, "mean_absolute_difference_in_changes_between_members_as_percent_of_their_mean_size": 12.8}, "r²SCAN-D4 against ωB97M-V": {"on_each_member's_sign": {"agree": 6, "disagree": 0}, "on_each_pair's_order": {"agree": 14, "disagree": 0, "too_close_to_tell": 1}, "mean_difference": -0.235, "mean_absolute_difference_as_percent_of_the_mean_size": 2.6, "mean_absolute_difference_in_changes_between_members_as_percent_of_their_mean_size": 10.5}, "B2GP-PLYP-D3(BJ) against ωB97M-V": {"on_each_member's_sign": {"agree": 6, "disagree": 0}, "on_each_pair's_order": {"agree": 14, "disagree": 1}, "mean_difference": -0.00167, "mean_absolute_difference_as_percent_of_the_mean_size": 0.9, "mean_absolute_difference_in_changes_between_members_as_percent_of_their_mean_size": 26.7}, "CCSD(T) against ωB97M-V": {"on_each_member's_sign": {"agree": 3, "disagree": 0}, "on_each_pair's_order": {"agree": 3, "disagree": 0}, "mean_difference": 0.01, "mean_absolute_difference_as_percent_of_the_mean_size": 0.3, "mean_absolute_difference_in_changes_between_members_as_percent_of_their_mean_size": 8.6}}}, {"quantity": "the threshold at 0 K of dissociative attachment, with the electron on what remains, in eV", "methods_and_checks": ["A threshold is the least energy that an electron has to bring for the parts at rest, with no barrier or resonance calculated, and a negative one means that the step gives out energy. Single points in PySCF, in a triple-zeta basis with diffuse functions (quadruple zeta for CCSD(T)), on ωB97X-D3(BJ) structures, with a shared spin–orbit shift and, unless the value is vertical, zero-point energy. A member may never have been made. Each ion has the lowest form that any start reached. Other isomers weren't searched for, and may lie lower. Thresholds of attachment aren't checked against measurements."], "members": [{"member": "e⁻ + ScH(NEtMe)2 → ScH(NEtMe)⁻ (rearranged) + NEtMe", "note": "ScH(NEtMe)⁻ has 1 stretched or broken Sc–C bond (4.08 Å). So this value isn't comparable with an intact ion's.", "ωB97M-V": 3.2, "PBE0-D3(BJ)": 3.09, "r²SCAN-D4": 2.99, "B2GP-PLYP-D3(BJ)": 3.31}, {"member": "e⁻ + YH(NEtMe)2 → YH(NEtMe)⁻ + NEtMe", "ωB97M-V": 2.99, "PBE0-D3(BJ)": 2.9, "r²SCAN-D4": 2.88, "B2GP-PLYP-D3(BJ)": 3.02}, {"member": "e⁻ + LaH(NEtMe)2 → LaH(NEtMe)⁻ + NEtMe", "note": "LaH(NEtMe)2 has 1 further La–H contact at a bonding distance (2.72 Å).", "ωB97M-V": 2.95, "PBE0-D3(BJ)": 2.84, "r²SCAN-D4": 2.81, "B2GP-PLYP-D3(BJ)": 2.96}, {"member": "e⁻ + PH(NEtMe)2 → PH(NEtMe)⁻ + NEtMe", "ωB97M-V": 2.11, "PBE0-D3(BJ)": 2.05, "r²SCAN-D4": 1.85, "B2GP-PLYP-D3(BJ)": 2.15, "CCSD(T)": 2.1}, {"member": "e⁻ + AsH(NEtMe)2 → AsH(NEtMe)⁻ + NEtMe", "ωB97M-V": 1.32, "PBE0-D3(BJ)": 1.3, "r²SCAN-D4": 1.13, "B2GP-PLYP-D3(BJ)": 1.42, "CCSD(T)": 1.38}, {"member": "e⁻ + SbH(NEtMe)2 → SbH(NEtMe)⁻ + NEtMe", "ωB97M-V": 0.96, "PBE0-D3(BJ)": 0.92, "r²SCAN-D4": 0.79, "B2GP-PLYP-D3(BJ)": 1.08, "CCSD(T)": 1.04}], "agreement": {"margin": 0.05, "all methods": {"on_each_member's_sign": {"agree": 6, "disagree": 0}, "on_each_pair's_order": {"agree": 14, "disagree": 0, "too_close_to_tell": 1}}, "PBE0-D3(BJ) against ωB97M-V": {"on_each_member's_sign": {"agree": 6, "disagree": 0}, "on_each_pair's_order": {"agree": 14, "disagree": 0, "too_close_to_tell": 1}, "mean_difference": -0.0717, "mean_absolute_difference_as_percent_of_the_mean_size": 3.2, "mean_absolute_difference_in_changes_between_members_as_percent_of_their_mean_size": 4.0}, "r²SCAN-D4 against ωB97M-V": {"on_each_member's_sign": {"agree": 6, "disagree": 0}, "on_each_pair's_order": {"agree": 14, "disagree": 0, "too_close_to_tell": 1}, "mean_difference": -0.18, "mean_absolute_difference_as_percent_of_the_mean_size": 8.0, "mean_absolute_difference_in_changes_between_members_as_percent_of_their_mean_size": 5.7}, "B2GP-PLYP-D3(BJ) against ωB97M-V": {"on_each_member's_sign": {"agree": 6, "disagree": 0}, "on_each_pair's_order": {"agree": 14, "disagree": 0, "too_close_to_tell": 1}, "mean_difference": 0.0683, "mean_absolute_difference_as_percent_of_the_mean_size": 3.0, "mean_absolute_difference_in_changes_between_members_as_percent_of_their_mean_size": 5.0}, "CCSD(T) against ωB97M-V": {"on_each_member's_sign": {"agree": 3, "disagree": 0}, "on_each_pair's_order": {"agree": 3, "disagree": 0}, "mean_difference": 0.0433, "mean_absolute_difference_as_percent_of_the_mean_size": 3.4, "mean_absolute_difference_in_changes_between_members_as_percent_of_their_mean_size": 7.8}}}]}